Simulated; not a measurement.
{"formula": "CsDyS2", "space_group": "P6_3/mmc", "property": "Bader charges", "method": {"name": "r²SCAN+rVV10, with Bader's analysis of the density", "program": "our DFT code", "known_error": "In our tests on ten compounds of lanthanides with 4f in the core, our DFT code's charge on the lanthanide was 0.03 to 0.08 e higher than VASP's, and no other element's differed by more."}, "notes": ["A Bader charge is not an oxidation state: in a salt it's usually smaller, and in an alloy it also counts how the atoms share the space.", "Our own script averages the atoms' charges, and gives any maximum of the density on a bond between two like atoms of a non-metal or metalloid to those atoms.", "The remaining notes are on the crystal's structure and ground state.", "Dy is calculated as trivalent, with its 4f electrons held in the core, so their moment and levels are left out. Its PAW file is pslibrary's, regenerated with an added f projector that was set by agreement with VASP.", "The gap in r²SCAN+rVV10 is usually too narrow, but the 4f levels that are left out, above all Pr's and Tb's, can really lie inside a wide gap, and make the real one narrower still."], "values": {"mean_charges_e": {"Cs": 0.78, "Dy": 1.97, "S": -1.38}, "mean_basin_volumes_Å3": {"Cs": 34.7, "Dy": 15.9, "S": 31.6}}, "structure": {"cell": {"a": 4.051, "c": 16.008}, "sites": [["Cs", "2c", "1/3", "2/3", 0.25], ["Dy", "2a", 0, 0, 0], ["S", "4f", "1/3", "2/3", 0.5916]], "relaxed_in": "r²SCAN+rVV10", "starting_structure": "a calculated one from the Materials Project"}, "ground_state": {"method": "r²SCAN+rVV10", "program": "our DFT code", "energy_above_hull_meV_per_atom": 0, "magnetic_order_without_4f_moments": "none"}, "run_times": {"this_property": ["Our DFT code, r²SCAN+rVV10 single point with Bader charges (8 atoms, 243 k-points): 20 s on 4 vCPUs (AMD EPYC)."]}}